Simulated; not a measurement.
{"formula": "Ba6Ti5OS15", "space_group": "C222_1", "property": "band gap", "method": {"name": "HSE06, without phonons or spin–orbit coupling, but for the values that name the coupling", "program": "dft", "known_error": "In our tests on 150 semiconductors to which it gave 1 to 4 eV, HSE06 missed the measured gap by 0.3 eV on average, and was up to about 1 eV too narrow in ionic ones."}, "structure": {"cell": {"a": 6.742, "b": 15.74, "c": 23.926}, "sites": [["Ba", "8c", 0.1954, 0.1444, 0.0172], ["Ba", "8c", 0.2042, 0.3914, 0.836], ["Ba", "8c", 0.2179, 0.0986, 0.8223], ["Ti", "4a", 0.6715, 0, 0], ["Ti", "8c", 0.1915, 0.2431, 0.1955], ["Ti", "8c", 0.2346, 0.3713, 0.0948], ["O", "4b", 0, 0.2562, 0.25], ["S", "4b", 0, 0.7561, 0.25], ["S", "8c", 0.0253, 0.2615, 0.3837], ["S", "8c", 0.0469, 0.2365, 0.6096], ["S", "8c", 0.0509, 0.0139, 0.5726], ["S", "8c", 0.0497, 0.4832, 0.4264], ["S", "8c", 0.1986, 0.347, 0.994], ["S", "8c", 0.2082, 0.0993, 0.1966], ["S", "8c", 0.2125, 0.4118, 0.1911]], "relaxed_in": "r²SCAN", "starting_structure": "a calculated one from the Materials Project"}, "values": {"band_gap_eV": 1.5, "gap_type": "direct", "valence_top_at": "Γ", "conduction_bottom_at": "Γ", "least_direct_gap_eV": 1.5, "band_gap_with_spin_orbit_eV": 1.5}, "ground_state": {"method": "r²SCAN", "program": "dft", "energy_above_hull_meV_per_atom": 0, "band_gap_eV": 0.92, "magnetic_order": "none"}, "notes_on_the_results": {"notes": ["Spin–orbit coupling doesn't change the gap in r²SCAN on this structure, and so is taken not to change HSE06's."]}, "run_times": {"this_property": ["HSE06 single point with band energies (54 atoms, 9 k-points, bands at 5 k-points): 2.1 min on 32 vCPUs (AMD EPYC).", "r²SCAN+SOC single point with band energies (54 atoms, 16 k-points, with a search for the band edges over many further k-points): 11 min on 16 vCPUs (AMD EPYC).", "Together these used 4.0 vCPU-hours.", "Of these, the runs added for a study of the band edges with spin–orbit coupling (methods run: r²SCAN+SOC) used 2.9 vCPU-hours.", "A calculation may also rest on runs that weren't added for it."]}}